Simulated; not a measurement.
{"series": "Crystals of Hf with 3 ligands bound by 1 N, 1 ligand bound by 2 N", "what_changes": "the ligands, or the crystal's form", "about": "These values are gathered from the members' own records, and the series may have further members that aren't given here. A pair of members is compared in the methods that have both. The methods disagree on it if two put it in opposite orders, each by more than any stated margin, and it's otherwise too close to tell if one is within that margin. Signs are counted likewise. A percentage is null where the mean size is within the margin. Agreement between methods doesn't show that they're right.", "quantities": [{"quantity": "the static energy of sublimation, in kJ/mol", "methods_and_checks": ["Plane-wave PAW DFT in VASP 6.6.1, at 520 eV, without spin–orbit coupling. rev-vdW-DF2 relaxed the crystal, with its cell and in its starting symmetry unless a mode at Γ proved clearly unstable, and the free molecule. r²SCAN-D4, r²SCAN+rVV10 and, in all but the dearest crystals, PBE0-D4 are single points on those structures. The compound is taken to stay this crystal and to evaporate whole: melting, other crystal forms, the loss of a ligand and decomposition weren't calculated, so a value doesn't show that it can be sublimed. In a check against measurements, rev-vdW-DF2 met our marks for enthalpies and temperatures, but missed our mark for changes between like compounds. They're mostly halides, carbonyls, cyclopentadienyls and β-diketonates, with no amide or alkoxide. Some vibrations, single points and gases' shapes were redone after its first scores. On 69 measured crystals the enthalpy's mean error was 13% in rev-vdW-DF2, 13% in r²SCAN-D4, 19% in r²SCAN+rVV10 and 11% in PBE0-D4, with biases of +8%, +3%, +17% and +3%. Part of that is the measurements', as two of one compound differ by 13% on average, in the 39 that have several. In rev-vdW-DF2 the change between 92 like pairs was off by 14 kJ/mol (81% of its mean size), with the right sign in 40 of the 53 changes of 10 kJ/mol or more. On 29, the kelvins at which a measured pressure is reached were off by 8%, 12%, 8% and 12%, in that order of methods, and the pressures by a mean 1.0, 1.6, 1.0 and 1.7 powers of ten. For the 16 metal-organics, hypothetical packings included, log10 of the calculated pressure over the measured one averaged +1.2, +1.9, +0.1 and +2.4, and 9 M(acac)3's entropies of sublimation were 12 to 20% too high, which r²SCAN+rVV10's high enthalpies offset. Hypothetical packings were off by 24% in 25 enthalpies and 15% in 6 temperatures, in rev-vdW-DF2. The worst temperature, ZrBr4's, was off by -44%."], "members": [{"member": "Hf(C15H28N3)(NMe2)3 (C15H28N3 is CN(C)C(=NC1CCCCC1)[N-]C1CCCCC1; NMe2 is C[N-]C) in P2_1/c, hypothetical, packed as its analogue in COD 4067590", "rev-vdW-DF2": 146.9, "r²SCAN-D4": 127.3, "r²SCAN+rVV10": 152.6, "PBE0-D4": 117.5}, {"member": "Hf(C11H20N3)(iPr-guan)(NMe2)2 (C11H20N3 is CC(C)(C)n1ccn(C(C)(C)C)c1=[N-]; iPr-guan is CC(C)N=C(N(C)C)[N-]C(C)C; NMe2 is C[N-]C) in P2_12_12_1, hypothetical, packed as its analogue in COD 4344723", "rev-vdW-DF2": 148.9, "r²SCAN-D4": 127.9, "r²SCAN+rVV10": 153.5, "PBE0-D4": 118.8}], "agreement": {"margin": 2.0, "all methods": {"on_each_member's_sign": {"agree": 2, "disagree": 0}, "on_each_pair's_order": {"agree": 0, "disagree": 0, "too_close_to_tell": 1}}, "r²SCAN-D4 against rev-vdW-DF2": {"on_each_member's_sign": {"agree": 2, "disagree": 0}, "on_each_pair's_order": {"agree": 0, "disagree": 0, "too_close_to_tell": 1}, "mean_difference": -20.3, "mean_absolute_difference_as_percent_of_the_mean_size": 13.7, "mean_absolute_difference_in_changes_between_members_as_percent_of_their_mean_size": null}, "r²SCAN+rVV10 against rev-vdW-DF2": {"on_each_member's_sign": {"agree": 2, "disagree": 0}, "on_each_pair's_order": {"agree": 0, "disagree": 0, "too_close_to_tell": 1}, "mean_difference": 5.15, "mean_absolute_difference_as_percent_of_the_mean_size": 3.5, "mean_absolute_difference_in_changes_between_members_as_percent_of_their_mean_size": null}, "PBE0-D4 against rev-vdW-DF2": {"on_each_member's_sign": {"agree": 2, "disagree": 0}, "on_each_pair's_order": {"agree": 0, "disagree": 0, "too_close_to_tell": 1}, "mean_difference": -29.8, "mean_absolute_difference_as_percent_of_the_mean_size": 20.1, "mean_absolute_difference_in_changes_between_members_as_percent_of_their_mean_size": null}}}]}